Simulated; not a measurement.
{"formula": "Pt3Te8", "space_group": "R-3", "property": "plasma frequency and Fermi velocity", "method": {"name": "r²SCAN+rVV10", "program": "The DFT code and BoltzTraP2 26.3.1", "known_error": "In our tests on 28 metals, its plasma frequencies missed the measured ones by 13% in the median and were mostly too high, most of all in the magnets Fe and FeSn, at 1.7 and 2.6 times the measured."}, "notes": ["BoltzTraP2 interpolated the bands from 2682 irreducible k-points. The sums over the Fermi surface are at 300 K, without spin–orbit coupling. The plasma frequency is Drude's, unscreened. All electrons are taken to have one mean free path λ, which isn't calculated. Correlations that make electrons heavier are left out."], "values": {"plasma_frequency_eV": 3.91, "rms_fermi_velocity_1e5_m_per_s": 5.42, "resistivity_times_mean_free_path_1e-16_ohm_m2": 18.7, "lowest_plasma_frequency_eV": 3.55, "highest_plasma_frequency_eV": 4.54, "resistivity_times_mean_free_path_along_best_axis_1e-16_ohm_m2": 14.0, "resistivity_times_mean_free_path_along_worst_axis_1e-16_ohm_m2": 22.5}, "structure": {"cell": {"a": 9.381, "c": 10.864}, "sites": [["Pt", "9d", 0.5, 0, 0.5], ["Te", "6c", 0, 0, 0.1382], ["Te", "18f", 0.0042, 0.2466, 0.6091]], "relaxed_in": "r²SCAN+rVV10", "starting_structure": "a calculated one from the Alexandria database"}, "ground_state": {"method": "r²SCAN+rVV10", "program": "dft", "energy_above_hull_meV_per_atom": 84, "magnetic_order": "none"}, "notes_on_the_results": {"notes": ["The plasma frequency is 3.55 eV in the ab plane and 4.54 along c, with a root mean square of 3.91. On their own k-mesh, these sums have 0.50 states per eV and atom at the Fermi level.", "The resistivity times λ is 22.5 × 10⁻¹⁶ Ω m² in the ab plane and 14.0 along c, with a harmonic mean of 18.7."]}, "run_times": {"this_property": ["r²SCAN+rVV10 single point with band energies, 10 runs (11 atoms, 196 k-points): from 15 s (bands at 46 k-points) to 67 s (bands at 1,341 k-points) on 16 vCPUs (AMD EPYC), summing to 6.0 min.", "BoltzTraP2, band interpolation and Boltzmann transport, 5 runs (11 atoms, 5 bands): from 5 s (46 irreducible k-points) to 44 s (2,682 irreducible k-points) on 4 vCPUs (AMD EPYC), summing to 67 s.", "Together these used 1.7 vCPU-hours."]}}